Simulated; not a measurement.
{"formula": "USb", "space_group": "R-3m", "property": "electric field gradients and quadrupole couplings", "method": {"name": "r²SCAN+rVV10", "program": "dft", "known_error": "In our tests on 74 crystals, none a known magnet or with a U, 83 quadrupole couplings lay typically 10% from the measured ones, but small ones can be far off, and in four salts with nearly degenerate d orbitals Fe's Mössbauer splittings were mostly 1.6 to 3 times too large."}, "notes": ["The gradients are for atoms at rest. Vzz is the tensor's principal value of largest size. A coupling is the size of eQVzz/h, for the isotope's tabulated quadrupole moment Q (Stone, IAEA, INDC(NDS)-0833, 2021).", "Spin–orbit coupling is left out, which can move the gradients at and beside U and Sb. In our tests it moved some heavy elements' by next to nothing, and Bi's in Bi₂Se₃ by over half.", "The gradients are those of the magnetic state, whose order, uneven filling of the orbitals or slight distortion can give a site a gradient or an asymmetry that the structure's symmetry forbids. Where it makes a site's atoms differ, the largest is given. An NQR line leaves out the hyperfine field of that order, which would split it.", "The remaining notes are on the crystal's structure and ground state.", "A partly filled 5f shell has several states in r²SCAN, and a calculation can end in one that is up to 0.1 eV per atom above the lowest, with another gap and another ranking of the magnetic orders. In our tests, r²SCAN's volumes for metals with moments on uranium ran from 4% too small to 7% too large. An order of the 5f electrons can distort a crystal far more here than it really does: in our tests it strained a cubic one by 3.5%.", "DFT can miss strong correlation in the 5f bands of uranium, so the real states at the Fermi level may be quite different.", "r²SCAN+rVV10 can give a metal moments that are too large, or that the real one lacks, and can choose the wrong order."], "caution": "The crystal's structure or ground state is in some doubt; see the notes after the results.", "values": {"sites": {"U": {"Vzz_1e21_V_per_m2": null}, "Sb": {"Vzz_1e21_V_per_m2": -2.56, "asymmetry": 0.0, "Vzz_axis": "along c", "isotope": "121Sb", "quadrupole_coupling_size_MHz": 33.6, "highest_NQR_line_MHz": 10.1}}}, "structure": {"cell": {"a": 4.339, "c": 11.396}, "sites": [["U", "3a", 0, 0, 0], ["Sb", "3b", 0, 0, 0.5]], "relaxed_in": "r²SCAN+rVV10", "starting_structure": "a measured one from the Crystallography Open Database"}, "ground_state": {"method": "r²SCAN+rVV10", "program": "dft", "energy_above_hull_meV_per_atom": 0, "magnetic_order": "ferromagnetic", "kind_of_order_is_decided_in_this_method": false}, "notes_on_the_results": {"notes": ["In 10²¹ V/m², Vzz comes out as +3.59 (asymmetry 0.00) at U. That isn't given as a value, since the f shell may be partly filled, and this calculation can't be relied on for which of its orbitals are filled.", "By Löwdin's projections, Sb's p orbital along the axis of Vzz holds 1.23 electrons, and the two across it 1.21 each on average. These counts move charge from anions to cations, so they compare only between sites with like neighbours, and to about 0.03 electron. In our tests an imbalance of under 0.2 electron followed the gradient poorly.", "The remaining notes are on the crystal's structure and ground state.", "Its volume ends 5% larger than in the measured structure from which it began, which is beyond the usual error.", "The crystal's relaxation began in space group Fm-3m with 2 atoms in the primitive cell, and didn't keep that symmetry.", "The ground state's moments on uranium are the spins alone, without the orbital moments that spin–orbit coupling brings. The real moments on uranium, and their order, may be quite different, and in many such metals they vanish.", "The magnetic order is undecided, since an order that lay near or below parallel spins in rougher runs has no final run on this structure.", "Spin–orbit coupling takes the ground state's density of states at the Fermi level from 0.29 to 0.56 per eV per atom. So large a change may come from a sharp peak, and is then unreliable."]}, "run_times": {"this_property": ["r²SCAN+rVV10 single point with electric field gradients, 2 runs (4 atoms, spin-polarised): 78 s (4,000 k-points) and 2.8 min (8,788 k-points) on 16 vCPUs.", "r²SCAN+rVV10 single point (4 atoms, 2,025 k-points, spin-polarised): 42 s on 16 vCPUs (AMD EPYC).", "Together these used 77 vCPU-minutes."]}}